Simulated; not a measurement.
{"formula": "Ba2Ni2ClF7", "space_group": "P2_1/m", "property": "magnetic ground state among collinear orders", "method": {"name": "r²SCAN+U (U = 2.4 eV on Ni)", "program": "dft", "known_error": "On oxides and halides with a U in our tests, it told rightly whether a magnet has a net moment or is an antiferromagnet in 158 of 184, missed measured ordered moments by 0.3 μB on average, and gave an order to 10 of 11 that really have none. Its competing phases and elements may have used one too. Put on one zero, their energies agreed within 0.13 meV per atom in nine of ten, but about one magnetic run in fifty ended in another state."}, "notes": ["The moments are spins alone, and a site's is that within a sphere whose radius is about 0.4 of its atom's shortest bond.", "A label such as Ni1 counts that element's sites, in the structure's order.", "In our tests on five chlorides and bromides, the gap in r²SCAN with a U was up to 1.5 eV too narrow. We have tested no fluoride, whose gap may be several eV too narrow."], "caution": "Some of these results are doubtful; see the notes after them.", "values": {"magnetic_order": "ferrimagnetic", "kind_of_order_is_decided_in_this_method": true, "net_moment_μB_per_formula_unit": 0.0, "site_moments_μB": {"Ni1": 1.72, "Ni2": -1.72, "F2": -0.03, "F3": 0.03}, "list_of_orders": [{"order": "spins opposed in all of the Ni1–Ni2 pairs at 3.90 Å, all at 4.92 Å, all of the Ni2–Ni2 pairs at 5.69 Å and none of the Ni1–Ni2 pairs at 7.42 Å", "energy_meV_per_magnetic_atom": -37}, {"order": "the ground state's order (spins opposed in all of the Ni1–Ni2 pairs at 3.90 Å, all at 4.92 Å, none of the Ni2–Ni2 pairs at 5.69 Å and all of the Ni1–Ni2 pairs at 7.42 Å)", "energy_meV_per_magnetic_atom": -37}, {"order": "spins opposed in 2/3 of the Ni1–Ni2 pairs at 3.90 Å, all at 4.92 Å, half of the Ni2–Ni2 pairs at 5.69 Å and none of the Ni1–Ni2 pairs at 7.42 Å", "energy_meV_per_magnetic_atom": -30}, {"order": "parallel spins", "energy_meV_per_magnetic_atom": 0}]}, "structure": {"cell": {"a": 7.619, "b": 5.788, "c": 8.814, "beta": 106.7}, "sites": [["Ba", "2e", 0.169, 0.25, 0.4113], ["Ba", "2e", 0.2065, 0.25, 0.9284], ["Ni", "2e", 0.6737, 0.25, 0.2665], ["Ni", "2e", 0.685, 0.25, 0.826], ["Cl", "2e", 0.6213, 0.25, 0.5321], ["F", "2e", 0.7464, 0.25, 0.0644], ["F", "4f", 0.127, 0.5094, 0.1579], ["F", "4f", 0.1398, 0.5037, 0.6558], ["F", "4f", 0.4938, 0.4978, 0.1738]], "relaxed_in": "r²SCAN+U (U = 2.4 eV on Ni)", "starting_structure": "a measured one from the Crystallography Open Database"}, "ground_state": {"method": "r²SCAN+U", "program": "dft", "energy_above_hull_meV_per_atom": 0}, "notes_on_the_results": {"notes": ["By their coarse meshes of k-points, the list's energies can be several meV off.", "Its opposed Ni moments are equal, as in an antiferromagnet, and it counts as ferrimagnetic only because no symmetry relates their sites. Spins are opposed in all of the Ni1–Ni2 pairs at 3.90 Å and in all at 4.91 Å. The pairs that Cl or F bridges at over 140° are Ni–F–Ni at 3.90 Å (152 to 156°), all opposed; and Ni–Cl–Ni at 4.91 Å (160°), all opposed.", "This is the lowest state found from 27 collinear starts. The list's distances and energies, per Ni, are from rougher runs with fewer k-points, on the structure relaxed from parallel spins. With the two compared states relaxed and with the full k-points, this state lies 38 meV per Ni below parallel spins. The list leaves out further states, from −30 up."]}}